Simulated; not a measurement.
{"formula": "La3BiPO", "space_group": "P2_1/m", "property": "Bader charges", "method": {"name": "r²SCAN+rVV10, with Bader's analysis of the density", "program": "our DFT code", "known_error": "In our tests on over 100 crystals, our DFT code's and VASP's mean charges of an element differed by 0.01 e in the median, and by about 0.3 e at most, in perchlorates, where our DFT code's match a calculation with all the electrons."}, "notes": ["Sites are numbered by element in the order of the structure's list, and are given only where an element's atoms differ by 0.05 e or more.", "A Bader charge is not an oxidation state: in a salt it's usually smaller, and in an alloy it also counts how the atoms share the space.", "Our own script averages the atoms' charges, and gives any maximum of the density on a bond between two like atoms of a non-metal or metalloid to those atoms.", "Electrons between the atoms, as in an electride, count as an atom's unless the density has a maximum there.", "The values leave out spin–orbit coupling."], "values": {"mean_charges_e": {"La": 1.66, "Bi": -1.74, "P": -1.86, "O": -1.37}, "charges_of_unlike_sites_e": {"La1": 1.51, "La2": 1.84, "La3": 1.62}, "mean_basin_volumes_Å3": {"La": 25.5, "Bi": 52.5, "P": 34.9, "O": 14.1}}, "structure": {"cell": {"a": 9.048, "b": 4.308, "c": 9.363, "beta": 102.77}, "sites": [["La", "2e", 0.0685, 0.25, 0.337], ["La", "2e", 0.3293, 0.25, 0.9767], ["La", "2e", 0.6151, 0.25, 0.3516], ["Bi", "2e", 0.6778, 0.25, 0.7291], ["P", "2e", 0.1578, 0.25, 0.6568], ["O", "2e", 0.5863, 0.25, 0.0921]], "relaxed_in": "r²SCAN+rVV10", "starting_structure": "a calculated one from the Alexandria database"}, "ground_state": {"method": "r²SCAN+rVV10", "program": "our DFT code", "energy_above_hull_meV_per_atom": 47, "magnetic_order": "none"}, "run_times": {"this_property": ["Our DFT code, r²SCAN+rVV10 single point with Bader charges (12 atoms, 252 k-points): 23 s on 16 vCPUs (AMD EPYC)."]}}